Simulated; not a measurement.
{"formula": "Ba4MgU3O12", "space_group": "C2/m", "property": "electric field gradients and quadrupole couplings", "method": {"name": "r²SCAN+U (U = 1 eV on uranium)", "program": "dft", "known_error": "In our tests on 74 crystals, none a known magnet or with a U, 83 quadrupole couplings lay typically 10% from the measured ones, but small ones can be far off, and in four salts with nearly degenerate d orbitals Fe's Mössbauer splittings were mostly 1.6 to 3 times too large."}, "notes": ["The gradients are for atoms at rest. Vzz is the tensor's principal value of largest size. A coupling is the size of eQVzz/h, for the isotope's tabulated quadrupole moment Q (Stone, IAEA, INDC(NDS)-0833, 2021). A site's number counts its element's sites in the structure's order.", "Spin–orbit coupling is left out, which can move the gradients at and beside U. In our tests it moved some heavy elements' by next to nothing, and Bi's in Bi₂Se₃ by over half.", "The gradients are those of the magnetic state, whose order, uneven filling of the orbitals or slight distortion can give a site a gradient or an asymmetry that the structure's symmetry forbids. Where it makes a site's atoms differ, the largest is given. An NQR line leaves out the hyperfine field of that order, which would split it.", "The remaining notes are on the crystal's structure and ground state.", "The ground state's moments on uranium are the spins alone, without the orbital moments that spin–orbit coupling brings. The real moments on uranium, and their order, may be quite different, or they may vanish.", "The ground state's band edges weren't searched for again with spin–orbit coupling, so its gap with that may be too wide. The ground state's two gaps alone don't show whether spin–orbit coupling has inverted the bands.", "In our tests on UO₂, CeO₂ and CeF₃, the gap in r²SCAN+U was about 1 to 3 eV too narrow (against the measured gaps in Chen and Kaltsoyannis, J. Phys. Chem. C 126, 11426, 2022; Lukens et al., Chemical Science, 2023; and Itoh et al., Journal of Luminescence, 2009).", "With spin–orbit coupling a gap in r²SCAN+U is usually too narrow, unless the bands are inverted, so it needn't be nearer the real one than the gap without.", "r²SCAN+U can choose the wrong magnetic order, or give one to a crystal that really has none.", "With a U, an order of the f orbitals can distort a crystal far more than it really does."], "caution": "The crystal's structure or ground state is in some doubt; see the notes after the results.", "structure": {"cell": {"a": 12.327, "b": 12.208, "c": 8.651, "beta": 90.03}, "sites": [["Ba", "4i", 0.2472, 0, 0.2445], ["Ba", "4i", 0.2533, 0, 0.7481], ["Ba", "8j", 0.0032, 0.2498, 0.2471], ["Mg", "2a", 0, 0, 0], ["Mg", "2d", 0, 0.5, 0.5], ["U", "2b", 0, 0.5, 0], ["U", "2c", 0, 0, 0.5], ["U", "4e", 0.25, 0.25, 0], ["U", "4f", 0.25, 0.25, 0.5], ["O", "4i", 0.0316, 0, 0.7349], ["O", "4i", 0.469, 0, 0.2436], ["O", "8j", 0.1219, 0.3775, 0.0407], ["O", "8j", 0.1248, 0.1242, 0.4576], ["O", "8j", 0.1258, 0.1259, 0.0311], ["O", "8j", 0.1297, 0.3716, 0.468], ["O", "8j", 0.2133, 0.2479, 0.7412]], "relaxed_in": "r²SCAN+U (U = 1 eV on uranium)", "starting_structure": "a calculated one from the Alexandria database"}, "values": {"sites": {"Ba1": {"Vzz_1e21_V_per_m2": -8.29, "asymmetry": 0.02, "isotope": "137Ba", "quadrupole_coupling_size_MHz": 47.3, "highest_NQR_line_MHz": 23.7}, "Ba2": {"Vzz_1e21_V_per_m2": -6.57, "asymmetry": 0.29, "isotope": "137Ba", "quadrupole_coupling_size_MHz": 37.5, "highest_NQR_line_MHz": 19.0}, "Ba3": {"Vzz_1e21_V_per_m2": 5.5, "asymmetry": 0.61, "isotope": "137Ba", "quadrupole_coupling_size_MHz": 31.4, "highest_NQR_line_MHz": 16.6}, "Mg1": {"Vzz_1e21_V_per_m2": 1.38, "asymmetry": 0.14, "Vzz_axis": "towards a neighbouring O", "isotope": "25Mg", "quadrupole_coupling_size_MHz": 6.66, "highest_NQR_line_MHz": 1.99}, "Mg2": {"Vzz_1e21_V_per_m2": 0.2, "asymmetry": 0.68, "Vzz_axis": "along b", "isotope": "25Mg", "quadrupole_coupling_size_MHz": 0.983, "highest_NQR_line_MHz": 0.274}, "U1": {"Vzz_1e21_V_per_m2": null}, "U2": {"Vzz_1e21_V_per_m2": null}, "U3": {"Vzz_1e21_V_per_m2": null}, "U4": {"Vzz_1e21_V_per_m2": null}, "O1": {"Vzz_1e21_V_per_m2": -0.8, "asymmetry": 0.21, "isotope": "17O", "quadrupole_coupling_size_MHz": 0.493, "highest_NQR_line_MHz": 0.147}, "O2": {"Vzz_1e21_V_per_m2": -0.93, "asymmetry": 0.24, "isotope": "17O", "quadrupole_coupling_size_MHz": 0.575, "highest_NQR_line_MHz": 0.171}, "O3": {"Vzz_1e21_V_per_m2": -1.24, "asymmetry": 0.43, "isotope": "17O", "quadrupole_coupling_size_MHz": 0.77, "highest_NQR_line_MHz": 0.223}, "O4": {"Vzz_1e21_V_per_m2": 0.57, "asymmetry": 0.62, "isotope": "17O", "quadrupole_coupling_size_MHz": 0.354, "highest_NQR_line_MHz": 0.1}, "O5": {"Vzz_1e21_V_per_m2": -1.18, "asymmetry": 0.27, "isotope": "17O", "quadrupole_coupling_size_MHz": 0.731, "highest_NQR_line_MHz": 0.216}, "O6": {"Vzz_1e21_V_per_m2": -0.71, "asymmetry": 0.43, "isotope": "17O", "quadrupole_coupling_size_MHz": 0.442, "highest_NQR_line_MHz": 0.128}, "O7": {"Vzz_1e21_V_per_m2": 1.02, "asymmetry": 0.68, "isotope": "17O", "quadrupole_coupling_size_MHz": 0.632, "highest_NQR_line_MHz": 0.176}}}, "ground_state": {"method": "r²SCAN+U", "program": "dft", "energy_above_hull_meV_per_atom": 18, "magnetic_order": "ferromagnetic", "kind_of_order_is_decided_in_this_method": false}, "notes_on_the_results": {"notes": ["In 10²¹ V/m², Vzz comes out as −19.8 (asymmetry 0.23) at U1, −18.7 (asymmetry 0.33) at U2, +8.89 (asymmetry 0.63) at U3 and +12.0 (asymmetry 0.76) at U4. That isn't given as a value, since the f shell may be partly filled, and this calculation can't be relied on for which of its orbitals are filled.", "The remaining notes are on the crystal's structure and ground state.", "The crystal's relaxation began in space group Im-3m with 20 atoms in the primitive cell, and didn't keep that symmetry.", "The magnetic order is undecided, since the lowest states are too close to rank with confidence.", "The gap depends on the order: in r²SCAN+U and on the same k-points, another state, with a net moment of 2.0 μB per formula unit, has a gap that is 0.19 eV wider.", "The electrons with a U may settle in several states, and this is the lowest that a search found in this cell."]}, "run_times": {"this_property": ["r²SCAN+U single point with electric field gradients (40 atoms, 54 k-points, spin-polarised): 9.0 min on 16 vCPUs (Intel Xeon)."]}}